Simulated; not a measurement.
{"conductor": "WSi2 (C11b)", "space_group": "I4/mmm (139)", "shape": "a free-standing (110) film", "atoms_in_the_bare_cut's_repeat": "W18Si36", "nominal_thickness_nm_at_r²SCAN's_lattice": 4.09, "series": ["The (110) films of WSi2 (C11b)"], "about": "The ballistic conductance counts the channels that are open along the current, with the atoms at rest. It's the most that this perfect periodic structure could pass, with ideal contacts, and isn't a resistivity: a real line conducts far less once it's longer than a mean free path, and roughness can scatter its surface's states most.", "method": "Plane-wave PAW DFT in VASP, in r²SCAN, PBEsol, RPBE and PBEsol+SOC, at 450 eV, with the datasets Si and W_sv, about 15 Å of vacuum and no dipole correction. The structure is r²SCAN's, and in PBEsol and RPBE it's scaled evenly to that method's own bulk volume, without being relaxed again. PBEsol+SOC adds spin–orbit coupling to PBEsol's converged potential, without further self-consistency. The self-consistent run, which gives the work function, has a Gaussian smearing of 0.06 eV, and k-points that span 60 Å or more. In its fixed potential we took the bands and their slopes at 640 k-points in r²SCAN, on a mesh that is 2 times as fine near the Fermi level. Our own script then continued each level linearly across its cell of that mesh, found the chemical potential at 300 K, and averaged the number of open channels over the electrons' energies. The bulk's values are calculated likewise, along the same direction. The nominal thickness is that of a layer that holds the conductor's atoms at the bulk's mean volume for an atom. The excess energy is at 0 K, over as much of the bulk crystal as its atoms make. 1 fΩ m² is 10⁻¹⁵ Ω m², and one quantum is 77.5 µS.", "structure_found_by": "It's a flat cut through the crystal. It keeps r²SCAN's bulk lattice along its plane, in the shortest repeat. PBEsol relaxed all its atoms, both as cut and from a shaken start with no symmetry. The shaken one ended no lower, to within 14 meV, so r²SCAN then relaxed the other. Longer repeats and other packings weren't searched, so it needn't be the lowest form, and a real film might reconstruct or break up. r²SCAN's relaxation has 0.1 eV of smearing, and k-points that span 40 Å or more. With those it also tried a start with parallel moments and one with mixed signs. No moment of 0.1 μB stayed that lowers the cell by 3 meV, so the final runs start with no spin.", "tests": "Our sums gave free electrons' exact conductance within 1% in one, two and three dimensions, but they can miscount at a node or a small gap, usually upwards, unless the mesh there is very fine. Several metals' bulk conductances are within about 1% of those that a second code, our DFT code, gave by another method, and CoSi's and CuAl2's within 3%. A finer mesh moved most tested bulks' by at most about 1%. In seven films, of Cu, Ru, Mo, NiAl, MoP, CoSi and NbAs, a cutoff of 600 eV, 5 Å more vacuum, denser k-points or a finer mesh for the bands moved r²SCAN's conductance by at most 1.1%, its excess energy by 0.4% and its work function by 0.03 eV (0.7%). ", "lab_check": "The conductance hasn't been checked against measurements. The work functions missed our check, on 24 clean faces of ten elements, in films of 1.5 nm or more, against Derry, Kern and Worth's recommended values (as arXiv:1902.07811 quotes them). On average r²SCAN's were 0.28 eV (5.9%) off, PBEsol's 0.20 eV (4.2%) and RPBE's 0.41 eV (8.7%), mostly too low, where our mark was 5%. Their changes between faces were 38 to 43% off, against a mark of 35%, though about 89% had the right sign.", "results": {"r²SCAN": {"ballistic_conductance_along": {"[1-1-1]": {"in_quanta_of_2e2_over_h_per_nm_of_width": 10.9, "per_area_of_the_cross_section_per_fOhm_m2": 0.207, "the_bulk's_per_fOhm_m2": 0.152, "over_the_bulk's": 1.36, "quanta_with_the_chemical_potential_shifted_by_eV": {"-0.2": 11.9, "-0.1": 10.2, "+0.1": 11.6, "+0.2": 11.0}, "conductivity_over_the_bulk's_if_all_states_had_one_lifetime": 0.841}, "[1-10]": {"in_quanta_of_2e2_over_h_per_nm_of_width": 10.9, "per_area_of_the_cross_section_per_fOhm_m2": 0.207, "the_bulk's_per_fOhm_m2": 0.131, "over_the_bulk's": 1.58, "quanta_with_the_chemical_potential_shifted_by_eV": {"-0.2": 10.6, "-0.1": 8.94, "+0.1": 12.5, "+0.2": 12.4}, "conductivity_over_the_bulk's_if_all_states_had_one_lifetime": 0.854}}, "density_of_states_at_the_chemical_potential_per_eV_and_atom_of_the_conductor": 0.181, "the_bulk's_density_of_states": 0.0638, "work_function_eV": 4.2, "excess_energy_eV_per_atom": 0.1, "excess_energy_per_nominal_surface_J_m2": 2.43}, "PBEsol": {"lengths_scaled_by": 0.9988, "ballistic_conductance_along": {"[1-1-1]": {"in_quanta_of_2e2_over_h_per_nm_of_width": 12.8, "per_area_of_the_cross_section_per_fOhm_m2": 0.242, "the_bulk's_per_fOhm_m2": 0.168, "over_the_bulk's": 1.44, "quanta_with_the_chemical_potential_shifted_by_eV": {"-0.2": 13.8, "-0.1": 12.3, "+0.1": 13.0, "+0.2": 12.2}, "conductivity_over_the_bulk's_if_all_states_had_one_lifetime": 0.895}, "[1-10]": {"in_quanta_of_2e2_over_h_per_nm_of_width": 13.1, "per_area_of_the_cross_section_per_fOhm_m2": 0.249, "the_bulk's_per_fOhm_m2": 0.138, "over_the_bulk's": 1.81, "quanta_with_the_chemical_potential_shifted_by_eV": {"-0.2": 12.1, "-0.1": 11.6, "+0.1": 13.8, "+0.2": 13.1}, "conductivity_over_the_bulk's_if_all_states_had_one_lifetime": 1.07}}, "density_of_states_at_the_chemical_potential_per_eV_and_atom_of_the_conductor": 0.209, "the_bulk's_density_of_states": 0.073, "work_function_eV": 4.37, "excess_energy_eV_per_atom": 0.105, "excess_energy_per_nominal_surface_J_m2": 2.56}, "RPBE": {"lengths_scaled_by": 1.0097, "ballistic_conductance_along": {"[1-1-1]": {"in_quanta_of_2e2_over_h_per_nm_of_width": 12.2, "per_area_of_the_cross_section_per_fOhm_m2": 0.229, "the_bulk's_per_fOhm_m2": 0.159, "over_the_bulk's": 1.44, "quanta_with_the_chemical_potential_shifted_by_eV": {"-0.2": 13.9, "-0.1": 11.9, "+0.1": 12.5, "+0.2": 12.1}, "conductivity_over_the_bulk's_if_all_states_had_one_lifetime": 0.876}, "[1-10]": {"in_quanta_of_2e2_over_h_per_nm_of_width": 12.4, "per_area_of_the_cross_section_per_fOhm_m2": 0.232, "the_bulk's_per_fOhm_m2": 0.133, "over_the_bulk's": 1.75, "quanta_with_the_chemical_potential_shifted_by_eV": {"-0.2": 12.4, "-0.1": 10.7, "+0.1": 12.9, "+0.2": 12.2}, "conductivity_over_the_bulk's_if_all_states_had_one_lifetime": 0.959}}, "density_of_states_at_the_chemical_potential_per_eV_and_atom_of_the_conductor": 0.22, "the_bulk's_density_of_states": 0.0739, "work_function_eV": 4.15, "excess_energy_eV_per_atom": 0.089, "excess_energy_per_nominal_surface_J_m2": 2.13}, "PBEsol+SOC": {"lengths_scaled_by": 0.9988, "ballistic_conductance_along": {"[1-1-1]": {"in_quanta_of_2e2_over_h_per_nm_of_width": 11.1, "per_area_of_the_cross_section_per_fOhm_m2": 0.211, "the_bulk's_per_fOhm_m2": 0.164, "over_the_bulk's": 1.29, "quanta_with_the_chemical_potential_shifted_by_eV": {"-0.2": 12.4, "-0.1": 11.3, "+0.1": 11.7, "+0.2": 11.8}, "conductivity_over_the_bulk's_if_all_states_had_one_lifetime": 0.73}, "[1-10]": {"in_quanta_of_2e2_over_h_per_nm_of_width": 11.9, "per_area_of_the_cross_section_per_fOhm_m2": 0.225, "the_bulk's_per_fOhm_m2": 0.132, "over_the_bulk's": 1.7, "quanta_with_the_chemical_potential_shifted_by_eV": {"-0.2": 11.7, "-0.1": 10.6, "+0.1": 12.4, "+0.2": 12.1}, "conductivity_over_the_bulk's_if_all_states_had_one_lifetime": 0.96}}, "density_of_states_at_the_chemical_potential_per_eV_and_atom_of_the_conductor": 0.209, "the_bulk's_density_of_states": 0.073}}, "agreement_on_the_conductance_per_area": {"[1-1-1]": {"range_across_methods_as_percent_of_their_mean": 16, "it_is": "above the bulk's in every method"}, "[1-10]": {"range_across_methods_as_percent_of_their_mean": 18, "it_is": "above the bulk's in every method"}}, "inside_the_film": {"about": "In r²SCAN. The shares of the conductance along [1-1-1] weigh each state by its projections on the atoms' spheres, which favour d orbitals.", "layers": 18, "spacings_of_the_top_layers_in_the_bulk_and_here_A": [[2.273, 2.247], [2.273, 2.275], [2.273, 2.27]], "percent_of_the_conductance_by_layer_from_the_top": [["WSi2", 19.8], ["WSi2", 5.6], ["WSi2", 4.5], ["WSi2", 3.7], ["WSi2", 3.1], ["WSi2", 3.0], ["WSi2", 3.2], ["WSi2", 3.4], ["WSi2", 3.6], ["WSi2", 3.6], ["WSi2", 3.4], ["WSi2", 3.2], ["WSi2", 3.0], ["WSi2", 3.1], ["WSi2", 3.8], ["WSi2", 4.5], ["WSi2", 5.6], ["WSi2", 19.8]], "surface_states": {"about": "States with over three quarters of their weight within 5 Å of the outermost atoms. We haven't tested which of them are topological.", "percent_of_the_conductance": 44, "percent_of_the_atoms_that_lie_there": 33}}, "structure_in_r²SCAN": {"repeat_A": [[4.5148, 0.0, 0.0], [2.227, 3.9273, 0.0]], "currents'_directions": {"[1-1-1]": [1.0, 0.0, 0.0], "[1-10]": [0.503, -0.864, 0.0]}, "atoms_A": [["Si", 1.089, 0.635, 7.473], ["Si", 5.653, 3.293, 7.473], ["W", 3.371, 1.964, 7.623], ["Si", 4.488, 2.614, 9.752], ["Si", 2.254, 1.313, 9.752], ["W", 0.0, 0.0, 9.807], ["Si", 1.121, 0.653, 12.04], ["Si", 5.621, 3.275, 12.04], ["W", 3.371, 1.964, 12.057], ["Si", 4.488, 2.614, 14.313], ["Si", 2.254, 1.313, 14.313], ["W", 0.0, 0.0, 14.322], ["Si", 1.116, 0.65, 16.586], ["Si", 5.626, 3.277, 16.586], ["W", 3.371, 1.964, 16.591], ["Si", 4.485, 2.613, 18.857], ["Si", 2.257, 1.315, 18.857], ["W", 0.0, 0.0, 18.861], ["Si", 1.114, 0.649, 21.127], ["Si", 5.628, 3.278, 21.127], ["W", 3.371, 1.964, 21.13], ["Si", 4.485, 2.613, 23.397], ["Si", 2.257, 1.315, 23.397], ["W", 0.0, 0.0, 23.399], ["Si", 1.114, 0.649, 25.666], ["Si", 5.628, 3.278, 25.666], ["W", 3.371, 1.964, 25.667], ["Si", 4.485, 2.613, 27.934], ["Si", 2.257, 1.315, 27.934], ["W", 0.0, 0.0, 27.933], ["Si", 1.114, 0.649, 30.203], ["Si", 5.628, 3.278, 30.203], ["W", 3.371, 1.964, 30.201], ["Si", 4.485, 2.613, 32.473], ["Si", 2.257, 1.315, 32.473], ["W", 0.0, 0.0, 32.47], ["Si", 1.114, 0.649, 34.743], ["Si", 5.628, 3.278, 34.743], ["W", 3.371, 1.964, 34.739], ["Si", 4.486, 2.613, 37.014], ["Si", 2.255, 1.314, 37.014], ["W", 0.0, 0.0, 37.009], ["Si", 1.117, 0.651, 39.287], ["Si", 5.625, 3.277, 39.287], ["W", 3.371, 1.964, 39.278], ["Si", 4.491, 2.616, 41.56], ["Si", 2.25, 1.311, 41.56], ["W", 0.0, 0.0, 41.543], ["Si", 1.117, 0.651, 43.848], ["Si", 5.625, 3.277, 43.848], ["W", 3.371, 1.964, 43.793], ["Si", 4.46, 2.598, 46.127], ["Si", 2.282, 1.329, 46.127], ["W", 0.0, 0.0, 45.977]]}, "run_times": ["r²SCAN relaxation of a bulk crystal, in VASP, 2 runs (3 atoms): 59 to 133 s each on 16 vCPUs (AMD EPYC, Intel Xeon).", "r²SCAN bands of a bulk crystal, in VASP (3 atoms): 1,541 s on 32 vCPUs (Intel Xeon).", "PBEsol relaxation of a bulk crystal, in VASP, 2 runs (3 atoms): 16 to 63 s each on 16 vCPUs (AMD EPYC, Intel Xeon).", "PBEsol bands of a bulk crystal, in VASP (3 atoms): 377 s on 32 vCPUs (Intel Xeon).", "RPBE relaxation of a bulk crystal, in VASP, 2 runs (3 atoms): 25 to 100 s each on 16 vCPUs (AMD EPYC, Intel Xeon).", "RPBE bands of a bulk crystal, in VASP (3 atoms): 729 s on 32 vCPUs (AMD EPYC).", "PBEsol bands with spin–orbit coupling of a bulk crystal, in VASP (3 atoms): 2,118 s on 32 vCPUs (Intel Xeon).", "PBEsol relaxation of a film, in VASP, 2 runs (54 atoms): 3,638 to 6,292 s each on 32 vCPUs (AMD EPYC).", "r²SCAN relaxation of a film, in VASP (54 atoms): 6,104 s on 32 vCPUs (AMD EPYC).", "r²SCAN single point of a film, in VASP, 2 runs (54 atoms): 12,910 to 22,008 s each on 32 vCPUs (AMD EPYC).", "single point or bands in VASP, with no result as it passed its time limit: 60,004 s on 32 vCPUs (Intel Xeon).", "r²SCAN bands of a film, in VASP (54 atoms): 42,979 s on 32 vCPUs (Intel Xeon).", "r²SCAN single point of a bulk crystal, in VASP (3 atoms): 194 s on 16 vCPUs (AMD EPYC).", "PBEsol bands of a film, in VASP (54 atoms): 8,835 s on 32 vCPUs (Intel Xeon).", "PBEsol single point of a bulk crystal, in VASP (3 atoms): 129 s on 16 vCPUs (Intel Xeon).", "RPBE bands of a film, in VASP (54 atoms): 11,716 s on 32 vCPUs (AMD EPYC).", "RPBE single point of a bulk crystal, in VASP (3 atoms): 82 s on 16 vCPUs (Intel Xeon).", "PBEsol bands with spin–orbit coupling of a film, in VASP (54 atoms): 37,361 s on 32 vCPUs (AMD EPYC)."]}